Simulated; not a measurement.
{"material": "amorphous SiO₂/largely crystalline HfO₂ with an oxide layer of 50% Ca and 50% Dy", "family": "dipole layers between amorphous silica and largely crystalline hafnia", "design": {"dopant": "Ca", "codopant": "Dy", "share": 50}, "added_cations_1e14_per_cm2": {"Ca": 3.63, "Dy": 3.63}, "method": "Learned potentials made this structure. NEP89 quenched the two films, and PET-MAD relaxed them, and then, with every mass set to 25 u, melted the middle of the stack at 5000 K, held it at 3200 K for 4.5 ps, cooled it to 1400 K in 9 ps and then to 100 K, and relaxed it. r²SCAN in our DFT code at 500 eV (PAW, Γ point, dipole correction) then relaxed it for up to 12 steps, towards 0.12 eV/Å. Atoms tagged 0 stayed where the potentials put them, and those tagged 2 moved as one body. The undoped stacks' and crystalline oxides' values were calculated beforehand in our DFT code, with the same PAW files. A threshold shift is the vacuum step of a blank, which is the same stack with a layer of HfO₂, less this stack's. The learned potential is poor for open 4f shells, so it melted Y in place of Dy, and only the DFT relaxation tells the two apart. There Dy is trivalent, with its 4f electrons held in the core, so their levels are left out of the gap.", "check_against_measurements": "This method missed its check: for six elements, differences between mean shifts were 0.32 V off, where 0.25 was allowed and predicting no change gives 0.44. That supports a large change's direction, and not its size. The other quantities are unchecked. No measured shift was compared for Ca. Measured with Dy alone, in other stacks: about −0.25 V from a 1 nm cap, of which an unknown share reached the interface (Van Elshocht et al., Journal of Vacuum Science and Technology B 27, 209, 2009).", "limits": "There is no silicon channel, gate metal or fixed charge, and the layer was put at the interface by hand. The potentials have no explicit long-range electrostatics. PET-MAD's energies favour large dipoles more than r²SCAN's do, so it probably exaggerates differences between layers. The slab's free faces can set its gap. The melt's height is fixed by an assumed volume for each oxide, which the added thickness mostly repeats.", "note": "This is one small glass. Its step scatters from glass to glass by 0.6 to 1.2 V, depending on the layer, so only the mean of many is a prediction. A state's shares are as our DFT code divides it among the atoms, and another division would give other shares.", "caution": "Some of these results are doubtful; see the notes after them.", "zero_of_the_shifts": "The blank only adds HfO₂ to HfO₂, which should shift nothing, yet its vacuum step lies 0.26 ± 0.05 V from that of the stack with no layer, for an unknown cause. So the zero of these shifts is unsure by about that much, and those from the blank were mostly more negative than the measured ones.", "threshold_shift_of_all_cells_V": {"mean": -0.68, "standard_error": 0.082, "cells": 128, "mean_from_the_stack_with_no_layer": -0.415}, "r2SCAN": {"vacuum_step_hafnia_less_silica_eV": -0.25, "slab_gap_eV": 3.92, "highest_filled_state_shares": {"Si": 0.0, "O": 0.93, "Hf": 0.06, "Ca": 0.0, "Dy": 0.01}, "lowest_empty_state_shares": {"Si": 0.26, "O": 0.69, "Hf": 0.01, "Ca": 0.03, "Dy": 0.01}, "threshold_shift_V": -1.591, "largest_force_left_eV_per_angstrom": 0.1, "dopants": {"Ca": {"effective_coordination_number": 4.47, "oxygen_bond_angstrom": 2.336, "share_of_its_oxygens_on_Si": 0.59, "share_of_its_oxygens_on_Hf": 0.65}, "Dy": {"effective_coordination_number": 5.73, "oxygen_bond_angstrom": 2.285, "share_of_its_oxygens_on_Si": 0.19, "share_of_its_oxygens_on_Hf": 0.81}}, "Si_O_Si_bridges": 42, "oxygens_on_one_Si": 12, "O_O_bonds": 0}, "structure_from_the_learned_potentials": {"cell_angstrom": [10.5, 10.5, 29.0], "elements": "Si O O O O Si Si O O O Si O Si O O Si Si O Si Si O O O O O O O Si O O Si O O O O O O O Si O Si Si O O Si O Si O O O O Si O O O O Si O O O Si O O Si O O Si O O Si Si Si O O O O Hf O O Hf Hf O O O O O Hf O O O O O Hf O O O Hf O O O O O O Hf O O Hf Hf Hf O O O O O Hf O O Hf Hf Hf O O Hf O O Hf O O O O Hf Hf O O Hf O Hf O Hf Hf O Hf Hf O Ca Ca O O Dy O O O Ca O O Dy Dy O Dy O Ca O", "tags": "111110100100100011010101010011010011110010011010100100100001111001011011112111211211121112121122212211112122121221111112222221212122112222122222111111111111111111", "positions_angstrom": [[8.367, 6.875, 9.948], [9.879, 10.222, 13.783], [2.246, 8.944, 13.599], [0.061, 4.233, 12.325], [8.935, 8.428, 10.197], [1.683, 9.349, 5.964], [0.073, 8.588, 9.979], [3.358, 4.165, 8.56], [4.925, 0.256, 5.721], [0.947, 8.418, 11.362], [9.61, 0.079, 6.148], [5.833, 0.377, 8.188], [3.14, 1.776, 11.412], [0.012, 7.313, 8.84], [5.95, 8.423, 5.392], [5.747, 9.278, 8.458], [7.464, 2.878, 9.833], [2.093, 2.963, 11.658], [7.364, 8.308, 6.236], [5.962, 1.49, 12.161], [2.105, 6.207, 7.807], [2.308, 5.116, 13.259], [8.967, 1.576, 5.97], [8.063, 4.802, 12.794], [4.511, 8.769, 7.513], [5.666, 8.923, 10.0], [7.072, 8.589, 7.819], [4.584, 9.181, 5.919], [8.769, 3.368, 10.7], [3.561, 8.646, 11.422], [1.116, 0.447, 8.269], [4.473, 2.182, 12.203], [8.209, 4.13, 6.66], [3.106, 8.949, 5.241], [3.072, 6.464, 15.309], [5.324, 5.4, 12.08], [6.728, 1.734, 10.702], [5.505, 10.433, 12.105], [8.014, 2.541, 6.892], [8.266, 6.064, 8.561], [8.959, 9.012, 14.428], [0.682, 6.831, 7.435], [0.907, 7.991, 6.357], [2.332, 0.42, 11.831], [5.179, 8.997, 11.535], [1.533, 2.036, 8.254], [9.147, 4.635, 11.659], [8.243, 2.182, 8.464], [1.803, 5.312, 10.515], [2.145, 10.183, 7.276], [6.48, 2.259, 6.484], [2.185, 9.305, 12.034], [10.131, 0.107, 7.706], [10.202, 5.732, 6.779], [6.893, 1.861, 13.368], [7.892, 6.78, 6.067], [8.597, 5.654, 7.011], [3.987, 2.076, 7.294], [8.492, 9.428, 5.828], [9.386, 6.007, 10.869], [1.609, 4.454, 11.934], [4.218, 6.041, 9.735], [6.362, 4.145, 9.755], [5.31, 1.259, 6.925], [0.48, 10.253, 5.27], [3.496, 1.761, 9.829], [3.064, 2.584, 8.492], [0.886, 9.992, 9.587], [5.686, 7.952, 12.64], [2.675, 5.5, 9.127], [5.61, 5.477, 10.492], [2.364, 5.001, 15.011], [10.352, 2.613, 20.057], [4.161, 2.715, 19.095], [1.847, 9.229, 21.946], [2.333, 9.099, 17.129], [6.734, 6.28, 16.996], [1.463, 1.484, 15.876], [8.845, 9.229, 21.944], [3.56, 7.47, 17.148], [1.752, 6.274, 19.551], [3.597, 8.902, 23.758], [1.654, 3.431, 17.972], [0.079, 5.187, 20.04], [8.341, 10.488, 17.91], [1.843, 1.256, 21.744], [6.719, 9.6, 16.866], [8.624, 5.391, 17.697], [3.636, 10.177, 20.195], [5.346, 3.977, 21.944], [7.337, 2.541, 19.379], [8.847, 3.981, 21.948], [5.298, 4.442, 19.265], [7.352, 10.456, 20.214], [3.596, 1.21, 23.698], [0.095, 6.462, 23.709], [3.598, 10.342, 22.228], [5.134, 6.462, 18.48], [7.096, 6.461, 23.704], [1.847, 3.98, 21.942], [2.092, 6.138, 17.634], [7.839, 7.912, 17.474], [5.485, 9.332, 18.554], [5.24, 8.032, 19.985], [0.099, 3.651, 23.757], [0.475, 7.853, 19.069], [5.346, 7.756, 23.334], [0.095, 10.344, 22.228], [8.845, 4.215, 19.296], [7.095, 3.651, 23.759], [9.24, 2.65, 15.184], [0.095, 8.904, 23.757], [8.844, 1.257, 21.747], [7.068, 7.706, 20.196], [0.232, 2.997, 16.358], [2.041, 0.986, 18.628], [10.052, 8.43, 15.545], [8.873, 1.211, 19.463], [1.878, 9.562, 19.2], [8.845, 7.757, 23.335], [8.847, 6.508, 21.75], [3.598, 6.46, 23.706], [5.346, 2.505, 23.334], [5.344, 1.256, 21.748], [0.096, 1.21, 23.7], [1.788, 2.606, 19.734], [7.094, 8.902, 23.758], [3.434, 5.064, 20.114], [5.344, 6.504, 21.75], [0.813, 4.822, 15.516], [8.846, 2.505, 23.333], [1.845, 7.758, 23.338], [10.478, 10.255, 20.034], [7.079, 4.954, 20.107], [0.096, 5.096, 22.235], [5.347, 9.227, 21.942], [3.597, 5.094, 22.233], [7.097, 1.209, 23.705], [7.019, 6.45, 13.211], [7.097, 5.092, 22.232], [1.845, 6.508, 21.753], [1.846, 2.505, 23.33], [7.097, 10.343, 22.231], [3.596, 3.651, 23.758], [9.042, 1.791, 13.234], [7.334, 2.572, 16.426], [3.127, 7.835, 19.339], [7.645, 9.681, 15.12], [5.5, 0.924, 19.38], [9.319, 2.743, 17.831], [6.868, 6.623, 10.56], [3.255, 3.767, 15.485], [3.724, 6.938, 13.162], [6.008, 4.306, 17.422], [5.39, 7.935, 16.339], [8.792, 8.574, 19.446], [1.142, 9.889, 15.222], [6.741, 5.948, 15.057], [3.393, 2.215, 16.946], [8.469, 7.79, 13.47], [10.389, 6.647, 16.813], [5.612, 1.007, 17.02]]}, "structure_after_r2SCAN": {"cell_angstrom": [10.5, 10.5, 29.0], "elements": "Si O O O O Si Si O O O Si O Si O O Si Si O Si Si O O O O O O O Si O O Si O O O O O O O Si O Si Si O O Si O Si O O O O Si O O O O Si O O O Si O O Si O O Si O O Si Si Si O O O O Hf O O Hf Hf O O O O O Hf O O O O O Hf O O O Hf O O O O O O Hf O O Hf Hf Hf O O O O O Hf O O Hf Hf Hf O O Hf O O Hf O O O O Hf Hf O O Hf O Hf O Hf Hf O Hf Hf O Ca Ca O O Dy O O O Ca O O Dy Dy O Dy O Ca O", "tags": "111110100100100011010101010011010011110010011010100100100001111001011011112111211211121112121122212211112122121221111112222221212122112222122222111111111111111111", "positions_angstrom": [[8.33, 6.881, 9.944], [9.56, 10.11, 13.506], [2.165, 8.914, 13.545], [0.007, 4.208, 12.248], [8.891, 8.437, 10.15], [1.683, 9.349, 5.964], [0.033, 8.583, 9.956], [3.358, 4.165, 8.56], [4.925, 0.256, 5.721], [0.879, 8.385, 11.334], [9.61, 0.079, 6.148], [5.833, 0.377, 8.188], [3.03, 1.741, 11.343], [0.012, 7.313, 8.84], [5.95, 8.423, 5.392], [5.747, 9.278, 8.458], [7.432, 2.879, 9.813], [1.965, 2.926, 11.443], [7.364, 8.308, 6.236], [5.781, 1.492, 12.166], [2.105, 6.207, 7.807], [2.24, 5.063, 13.111], [8.967, 1.576, 5.97], [7.949, 4.666, 12.663], [4.511, 8.769, 7.513], [5.658, 8.9, 9.984], [7.072, 8.589, 7.819], [4.584, 9.181, 5.919], [8.774, 3.387, 10.581], [3.477, 8.611, 11.341], [1.116, 0.447, 8.269], [4.321, 2.214, 12.166], [8.209, 4.13, 6.66], [3.106, 8.949, 5.241], [2.713, 6.335, 15.157], [5.222, 5.316, 11.949], [6.742, 1.792, 10.814], [5.332, 10.446, 12.01], [8.014, 2.541, 6.892], [8.266, 6.064, 8.561], [8.634, 8.925, 14.179], [0.682, 6.831, 7.435], [0.907, 7.991, 6.357], [2.247, 0.388, 11.788], [5.082, 8.971, 11.488], [1.533, 2.036, 8.254], [9.106, 4.614, 11.601], [8.243, 2.182, 8.464], [1.741, 5.319, 10.439], [2.145, 10.183, 7.276], [6.48, 2.259, 6.484], [2.124, 9.264, 11.983], [10.131, 0.107, 7.706], [10.202, 5.732, 6.779], [6.594, 1.812, 13.466], [7.892, 6.78, 6.067], [8.597, 5.654, 7.011], [3.987, 2.076, 7.294], [8.492, 9.428, 5.828], [9.336, 6.022, 10.872], [1.534, 4.418, 11.814], [4.203, 6.074, 9.642], [6.312, 4.112, 9.658], [5.31, 1.259, 6.925], [0.48, 10.253, 5.27], [3.5, 1.694, 9.787], [3.064, 2.584, 8.492], [0.86, 9.986, 9.577], [5.599, 7.917, 12.56], [2.675, 5.5, 9.127], [5.557, 5.449, 10.386], [2.032, 4.884, 14.833], [9.765, 2.405, 19.671], [3.656, 2.488, 18.704], [1.266, 9.007, 21.541], [1.877, 9.001, 16.871], [6.249, 6.08, 16.708], [0.987, 1.394, 15.56], [8.265, 9.007, 21.539], [3.127, 7.373, 16.924], [1.194, 6.068, 19.174], [3.017, 8.681, 23.354], [1.139, 3.314, 17.657], [-0.472, 4.956, 19.648], [7.752, 10.282, 17.531], [1.262, 1.034, 21.339], [6.194, 9.396, 16.443], [8.14, 5.248, 17.369], [3.104, 10.01, 19.792], [4.765, 3.756, 21.54], [6.771, 2.303, 19.059], [8.266, 3.759, 21.543], [4.75, 4.216, 18.882], [6.768, 10.187, 19.809], [3.015, 0.988, 23.294], [-0.486, 6.24, 23.304], [3.017, 10.12, 21.823], [4.585, 6.256, 18.113], [6.516, 6.239, 23.299], [1.267, 3.759, 21.538], [1.573, 6.062, 17.274], [7.337, 7.739, 17.075], [4.856, 9.047, 18.089], [4.71, 7.831, 19.638], [-0.482, 3.429, 23.353], [-0.071, 7.666, 18.711], [4.765, 7.535, 22.93], [-0.485, 10.122, 21.824], [8.285, 3.993, 18.921], [6.514, 3.429, 23.355], [8.871, 2.598, 14.788], [-0.485, 8.683, 23.353], [8.263, 1.035, 21.343], [6.523, 7.447, 19.752], [-0.229, 2.901, 16.057], [1.435, 0.826, 18.307], [9.672, 8.416, 15.361], [8.295, 1.006, 19.068], [1.322, 9.391, 18.887], [8.265, 7.535, 22.93], [8.267, 6.286, 21.345], [3.017, 6.239, 23.302], [4.765, 2.284, 22.929], [4.763, 1.034, 21.343], [-0.485, 0.989, 23.296], [1.2, 2.455, 19.402], [6.514, 8.68, 23.354], [2.855, 4.814, 19.718], [4.763, 6.282, 21.346], [0.446, 4.7, 15.187], [8.266, 2.284, 22.929], [1.265, 7.536, 22.933], [9.889, 10.053, 19.658], [6.516, 4.742, 19.714], [-0.484, 4.874, 21.83], [4.766, 9.006, 21.537], [3.016, 4.873, 21.828], [6.516, 0.988, 23.3], [6.86, 6.299, 13.023], [6.516, 4.871, 21.828], [1.264, 6.286, 21.348], [1.266, 2.284, 22.925], [6.517, 10.122, 21.826], [3.015, 3.43, 23.353], [8.746, 1.649, 12.928], [6.818, 2.399, 15.825], [2.583, 7.631, 19.079], [7.242, 9.535, 14.744], [4.962, 0.682, 18.96], [8.755, 2.558, 17.433], [6.817, 6.58, 10.506], [2.894, 3.631, 15.297], [3.685, 6.939, 13.299], [5.555, 4.098, 17.084], [4.912, 7.726, 15.877], [8.251, 8.38, 19.059], [0.801, 9.794, 15.011], [6.373, 5.733, 14.78], [2.917, 1.986, 16.638], [8.313, 7.626, 13.254], [9.887, 6.529, 16.481], [5.07, 0.782, 16.606]]}, "notes_on_the_results": {"known_limit": "Where our DFT code holds a lanthanide's 4f shell in the core, it uses pslibrary's PAW files with an added f projector. That projector was set by agreement with VASP, so a repeat in VASP isn't wholly independent. "}, "run_times": ["melt and quench of 2 cells with the learned potential PET-MAD, 64 runs (162 atoms): 2,986 to 5,353 s each on 4 vCPUs (AMD EPYC, Intel Xeon).", "r²SCAN relaxation in our DFT code, 128 runs (162 atoms): 137 to 1,012 s each on 16 vCPUs (AMD EPYC, Intel Xeon).", "HSE06 single point in our DFT code, 4 runs (162 atoms): 480 to 729 s each on 16 vCPUs (AMD EPYC)."]}